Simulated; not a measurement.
{"title": "H₂O(g) → OH* + H*, at two top atoms that face each other across a trough (bare Al and bare N) on AlN(10-10)", "sort": "dissociative adsorption", "process": "epitaxy on AlN from the vapour, or its doping, pretreatment or contamination", "equation": "H₂O(g) → OH* + H*", "surface": "AlN(10-10): the unreconstructed m-plane. It is clean. The site is two top atoms that face each other across a trough (Al and N), which are bare. In the equation, * marks a group on the surface.", "molecules": ["water"], "series": [{"series": "dissociative adsorption, as the crystal changes (reaction: H₂O(g) → OH* + H*; face: (10-10); cover of the other sites: none; site: two top atoms that face each other across a trough)", "what_changes": "the crystal", "here": "AlN, at two top atoms that face each other across a trough (bare Al and bare N)"}, {"series": "dissociative adsorption, as the site changes (reaction: H₂O(g) → OH* + H*; crystal: AlN; face: (10-10); cover of the other sites: none)", "what_changes": "the site", "here": "at two top atoms that face each other across a trough (bare Al and bare N)"}, {"series": "dissociative adsorption, as the reaction changes (crystal: AlN; face: (10-10); cover of the other sites: none; at two top atoms that face each other across a trough (bare Al and bare N))", "what_changes": "the reaction", "here": "H₂O(g) → OH* + H*"}], "method": {"slab": "The slab has 6 atomic layers, and was built at the bulk's r²SCAN+rVV10 lattice constants. Its lowest two layers are held, as is the underside's ending of H. The top's reconstruction and cover were chosen, and weren't tested against others. For this record DFT relaxed all but the 48 held atoms of the slab's 112 (Al₄₈N₄₈H₁₆), in a periodic cell of 12.42 by 9.95 Å at 90° (1.23 nm²) that is 25 Å high.", "dft": "Plane-wave PAW DFT in our DFT code, with a cutoff of 540 eV (around which the plane waves fade out), a 2×2 mesh of k-points shifted from Γ by 0.5 and 0.5 of a step, Gaussian smearing of 0.02 eV and a dipole correction. Each gas is one molecule in a box, at the same cutoff. Structures were converged on r²SCAN+rVV10's own forces, to 0.03 eV/Å unless a doubt says otherwise, by our optimiser, in which a learned potential only chooses the next point. Each energy is then a single point with a search for lower electronic states, magnetic ones included. The values in HSE06-D3(BJ), rev-vdW-DF2, RPBE and ωB97M-V are such single points on r²SCAN+rVV10's structures, and not those methods' own minima or saddles. RPBE has no dispersion term, so can put a state that dispersion binds, as it does a large adsorbed molecule, far too high.", "search": "Paths were searched with the potential PET-MAD (PET-MAD-S 1.6, learned from r²SCAN without spin), with D3(BJ) added. From 2 choices of reacting atoms it relaxed 80 poses with the bonds half made, tried to climb from 6 of them to saddles, and drove the bonds from 10 other starts, and found 6 paths, repeats included. The choices were of these sorts: OH goes to the Al atom and H to the N atom; OH goes to the N atom and H to the Al atom. One of the lowest paths was then tried in DFT. A lower path, or another reaction altogether, may exist. Any barrier between the gas and the path's start wasn't searched for in DFT.", "zero_point_terms": "They are harmonic, from the vibrations of 11 atoms at and around the reacting bonds, with all the others held. Each is for r²SCAN+rVV10's own states, and needn't suit a method whose value is between others."}, "known_errors": ["This sort of step missed our check against measurements. Against 3 measured activation energies of hydrides' and HCl's sticking on Si(001) and Ge(001), with zero-point terms added and the lowest of our mechanisms for each, r²SCAN+rVV10 was off by 0.33 eV on average (98% of their mean size), and too low in each. On the same structures the error was 0.26 eV (77%) in HSE06-D3(BJ), 0.21 eV (62%) in rev-vdW-DF2, 0.19 eV (57%) in RPBE. An apparent activation energy of sticking is only a rough measure of the saddle's energy from the gas.", "In 94 random steps of this kind, a second search with two to four times the tries found a path more than 0.1 eV lower, or one with no barrier, in 6, where barriers averaged 1.0 eV. Six slower ones hadn't ended, and neither search can find a mechanism that wasn't among its routes.", "On our structures, mostly of non-metals, VASP's single points repeated 133 of r²SCAN+rVV10's barriers to 0.008 eV on average (1% of their mean size), and 159 reaction energies to 0.012 eV (1%). A finer k-mesh moved such values by under 0.01 eV on average (under 1%), and by 0.17 eV at most.", "Energies are electronic ones, extrapolated to no smearing, with no zero-point, thermal or entropy terms and no spin–orbit coupling. They hold for this slab and coverage, and the slab's size wasn't varied for this case."], "reacting_bonds": {"site_and_mechanism": "OH goes to the Al atom and H to the N atom", "bonds_to_form": ["O113–Al2", "H114–N14"], "bonds_to_break": ["O113–H114"]}, "outcome": "No barrier was found along this path. DFT followed it downhill to the reacted state. It starts 0.44 eV below the reactants apart, with the gas's nearest atom 2.6 Å from one of the surface's.", "values": [{"quantity": "barrier from the path's start to its end", "definition": "No saddle was found, in r²SCAN+rVV10. The other methods didn't test that.", "eV": {"r²SCAN+rVV10": 0.0}}, {"quantity": "reaction energy", "definition": "The energy of the path's end less that of the reactants apart. It's negative where the step releases energy. The product is the minimum in which this path ends, and may not be the lowest.", "eV": {"r²SCAN+rVV10": -2.86, "HSE06-D3(BJ)": -2.79, "rev-vdW-DF2": -2.66, "RPBE": -2.28, "ωB97M-V": -2.82}, "agreement": "The slab's 4 methods with dispersion agree on the sign, and span 0.20 eV, or 7% of r²SCAN+rVV10's value. RPBE, without dispersion, has the same sign as r²SCAN+rVV10.", "zero_point_term_to_add_eV": {"r²SCAN+rVV10": 0.08}}], "states": {"about": "All of these are r²SCAN+rVV10's, unless a key names another method. An atom's number is its place in the cell, and a bonded neighbour is any atom within about 1.3 times the sum of the covalent radii, which at a saddle can be a mere contact. Energies count from the surface before the step, with any arriving gas far away. Stiff vibrations are the harmonic ones above 1300 cm⁻¹, of the atoms around the reacting bonds alone. A slab's gap and edges are those of the whole thin slab at its k-points, surface states and underside included, so they aren't the material's own. Those points omit Γ, so they can overstate even the slab's gap, and serve only to compare states. Where a molecule has no bound empty level, its LUMO is a state of its box. The dipole is the whole cell's, and is positive where its positive end is on top.", "in_order": [{"state": "the surface before the step", "is": "a minimum", "bonded_neighbours_Å": {"Al2": "N6 1.76, N22 1.84, N23 1.84", "N14": "Al10 1.76, Al19 1.83, Al18 1.83"}, "bader_charges_e": {"Al2": 2.43, "N14": -2.42}, "gap_eV": {"r²SCAN+rVV10": 3.45, "HSE06-D3(BJ)": 4.18}, "band_edges_from_the_vacuum_eV": {"r²SCAN+rVV10": {"highest_filled": -5.82, "lowest_empty": -2.37}, "HSE06-D3(BJ)": {"highest_filled": -6.3, "lowest_empty": -2.12}}, "dipole_e_Å": 0.98}, {"state": "the arriving gas", "is": "a molecule of H₂O", "lengths_Å": {"O113–H114": 0.96}, "stiff_vibrations_per_cm": [1642, 3812, 3915], "bonded_neighbours_Å": {"O113": "H114 0.96, H115 0.96", "H114": "O113 0.96"}, "bader_charges_e": {"O113": -1.14, "H114": 0.57}, "homo_lumo_gap_eV": {"r²SCAN+rVV10": 7.22, "HSE06-D3(BJ)": 7.97}}, {"state": "the path's start", "is": "no minimum, but the point from which DFT's free relaxation began, as the potential's search placed it", "energy_eV": -0.44, "lengths_Å": {"O113–Al2": 3.33, "H114–N14": 2.62, "O113–H114": 0.96}}, {"state": "the path's end", "is": "a minimum", "energy_eV": -2.86, "lengths_Å": {"O113–Al2": 1.75, "H114–N14": 1.03, "O113–H114": 2.15}, "stiff_vibrations_per_cm": [3357, 3906], "bonded_neighbours_Å": {"Al2": "O113 1.75, N6 1.82, N22 1.94, N23 1.94", "N14": "H114 1.03, Al10 1.84, Al19 1.93, Al18 1.93", "O113": "H115 0.96, Al2 1.75", "H114": "N14 1.03"}, "bader_charges_e": {"Al2": 2.52, "N14": -2.1, "O113": -1.45, "H114": 0.43, "sum over the atoms from the gas": -0.44}, "gap_eV": {"r²SCAN+rVV10": 2.9, "HSE06-D3(BJ)": 3.62}, "dipole_e_Å": 1.03}]}, "structures": {"about": "Positions in Å of the reacting groups and the atoms that hold them, with the vacuum along +z. The slab is periodic in its plane, so two bonded atoms may be printed a cell apart. The minima and saddles are r²SCAN+rVV10's.", "the path's start": "Al2 4.66 2.58 13.60; N6 4.66 4.34 13.74; Al10 4.66 -2.40 13.52; N14 4.66 -0.65 13.77; Al18 3.11 -0.06 12.98; Al19 6.21 -0.06 12.98; N22 3.12 1.84 12.91; N23 6.20 1.84 12.90; O113 5.01 1.07 16.55; H114 4.96 0.16 16.25; H115 5.27 1.02 17.47", "the path's end": "Al2 4.65 2.58 13.84; N6 4.66 4.40 13.72; Al10 4.66 -2.52 13.52; N14 4.66 -0.70 13.77; Al18 3.06 -0.01 12.93; Al19 6.25 -0.01 12.93; N22 3.13 1.87 12.88; N23 6.18 1.87 12.88; O113 4.64 1.76 15.38; H114 4.65 -0.28 14.71; H115 4.65 2.27 16.19"}, "run_times": ["relaxations with the learned potential PET-MAD and D3(BJ) (112 atoms): 51 s on 8 vCPUs (AMD EPYC).", "search for the step's paths with the learned potential PET-MAD and D3(BJ) (115 atoms): 1,821 s on 16 vCPUs (AMD EPYC).", "r²SCAN+rVV10 relaxation in our DFT code, with the learned potential PET-MAD choosing the steps, 2 runs (112 to 115 atoms): 69 to 304 s each on 16 vCPUs (AMD EPYC, Intel Xeon).", "r²SCAN+rVV10 single point in our DFT code, with a search for lower electronic states, 4 runs (112 to 115 atoms): 67 to 173 s each on 16 vCPUs (AMD EPYC, Intel Xeon Platinum 8488C).", "r²SCAN+rVV10 relaxation of a molecule in our DFT code, with the learned potential PET-MAD choosing the steps (3 atoms): 17 s on 8 vCPUs (AMD EPYC).", "r²SCAN+rVV10 single point of a molecule in our DFT code, with a search for lower electronic states (3 atoms): 13 s on 8 vCPUs (AMD EPYC).", "r²SCAN+rVV10 search for saddles and their ends in our DFT code, with the learned potential PET-MAD choosing the steps (115 atoms): 248 s on 16 vCPUs (Intel Xeon).", "rev-vdW-DF2 single point of a molecule in our DFT code, with a search for lower electronic states (3 atoms): 9 s on 8 vCPUs (AMD EPYC).", "RPBE single point of a molecule in our DFT code, with a search for lower electronic states (3 atoms): 5 s on 8 vCPUs (AMD EPYC).", "HSE06-D3(BJ) single point of a molecule in our DFT code, with a search for lower electronic states (3 atoms): 10 s on 8 vCPUs (AMD EPYC).", "ωB97M-V single point of a molecule in our DFT code, with a search for lower electronic states (3 atoms): 30 s on 8 vCPUs (AMD EPYC).", "rev-vdW-DF2 single point in our DFT code, with a search for lower electronic states, 2 runs (112 to 115 atoms): 45 to 63 s each on 16 vCPUs (AMD EPYC).", "RPBE single point in our DFT code, with a search for lower electronic states, 2 runs (112 to 115 atoms): 42 to 61 s each on 16 vCPUs (AMD EPYC).", "HSE06-D3(BJ) single point in our DFT code, with a search for lower electronic states (112 atoms): 22 s on one H200.", "ωB97M-V single point in our DFT code, with a search for lower electronic states (112 atoms): 45 s on one H200.", "HSE06-D3(BJ) single point in our DFT code, with a search for lower electronic states (115 atoms): 19 s on one H100.", "ωB97M-V single point in our DFT code, with a search for lower electronic states (115 atoms): 55 s on one H100.", "r²SCAN+rVV10 force constants by finite differences in our DFT code, 2 runs (112 to 115 atoms): 571 to 721 s each on 16 vCPUs (AMD EPYC, Intel Xeon).", "r²SCAN+rVV10 force constants by finite differences in our DFT code (3 atoms): 33 s on 8 vCPUs (AMD EPYC)."]}